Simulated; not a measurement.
{"formula": "YSc2Al2", "space_group": "P4/mbm", "property": "magnetic ground state among collinear orders", "method": {"name": "r²SCAN", "program": "dft", "known_error": "On metals with no moment on V to Ni or in an f shell in our tests, it told rightly whether a magnet has a net moment or is an antiferromagnet in 4 of 7, gave moments to 7 of 18 that have no magnetic order, and made weak magnets' moments several times too large. Its competing phases and elements may have used any of our builds. Put on one zero, their energies agreed within 0.13 meV per atom in nine of ten, but about one magnetic run in fifty ended in another state."}, "notes": ["The moments are spins alone, and a site's is that within a sphere whose radius is about 0.4 of its atom's shortest bond."], "caution": "Some of these results are doubtful; see the notes after them.", "structure": {"cell": {"a": 8.058, "c": 3.504}, "sites": [["Y", "2a", 0, 0, 0], ["Sc", "4h", 0.1768, 0.6768, 0.5], ["Al", "4g", 0.3816, 0.8816, 0]], "relaxed_in": "r²SCAN", "starting_structure": "a calculated one from the Alexandria database"}, "values": {"magnetic_order": "antiferromagnetic", "kind_of_order_is_decided_in_this_method": false, "net_moment_μB_per_formula_unit": 0.0, "site_moments_μB": {"Y": [0.32, -0.32]}, "list_of_orders": [{"order": "the ground state's order (spins opposed in all of the Y–Y pairs at 5.70 Å)", "energy_meV_per_magnetic_atom": -2.8}, {"order": "parallel spins (0.1 μB on Y)", "energy_meV_per_magnetic_atom": 0}, {"order": "no moments", "energy_meV_per_magnetic_atom": 0.1}]}, "ground_state": {"method": "r²SCAN", "program": "dft", "energy_above_hull_meV_per_atom": 69}, "notes_on_the_results": {"notes": ["By their coarse meshes of k-points, the list's energies can be several meV off.", "The magnetic order is undecided, since the lowest states are too close to rank with confidence. One of them has a net moment of 0.7 μB per formula unit, and the values are for another. Spins are parallel out to 3.50 Å, and opposed in all of the Y–Y pairs at 5.70 Å and in all at 6.69 Å. The spins form alternating (100) layers, 4.0 Å apart. DFT often gives a metal weak moments that the real one lacks, so this one's may not be real.", "This is the lowest state found from nine collinear starts. The list's distances and energies, per Y, are from rougher runs with fewer k-points, on the structure relaxed from parallel spins. With the two compared states relaxed and with the full k-points, this state lies 1.1 meV per Y below parallel spins."]}}